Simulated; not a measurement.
{"material": "amorphous Al₅₃Ti₄₇ oxide", "nominal_atomic_percent": {"Al": 19.38, "O": 63.44, "Ti": 17.18}, "how_its_cells_were_made": "The learned potential PET-MAD-S 1.6 cooled 6 melts of about 101 atoms (starting temperature 2900 to 3500 K) at 64 to 76 K/ps, with its pressure corrected to DFT's, to 45% of their starting temperature, and then to 300 K in a few ps. VASP, in r²SCAN+rVV10 without spin, then relaxed each glass's atoms and volume at 0 K. Springs kept the hot anions from pairing. So fast a quench leaves more disorder than a real glass has, and the composition may really crystallise or unmix.", "cell": "Number 4 of 6. One cell's values scatter about the glass's.", "atoms_in_the_cell": {"Al": 20, "O": 64, "Ti": 17}, "structure": {"method": "A learned potential's quench, last relaxed in r²SCAN+rVV10 by our DFT code.", "cubic_cell_side_angstrom": 10.377, "positions_angstrom": {"Al": [[0.9, 3.41, 9.75], [8.73, 5.02, 0.51], [8.93, 1.6, 5.5], [3.38, 7.31, 2.03], [8.7, 8.74, 8.14], [6.89, 8.74, 2.87], [6.97, 5.85, 8.73], [9.65, 1.1, 8.5], [3.76, 10.12, 3.18], [1.48, 2.56, 6.95], [7.3, 3.77, 3.39], [0.12, 9.05, 6.17], [6.91, 8.34, 0.09], [5.79, 0.94, 4.34], [5.87, 5.89, 1.39], [2.27, 0.97, 1.26], [9.23, 9.87, 0.87], [1.78, 4.36, 2.3], [3.37, 5.13, 10.18], [5.63, 8.66, 7.63]], "O": [[6.0, 2.48, 3.58], [8.44, 1.68, 7.32], [4.04, 0.85, 4.64], [4.22, 6.75, 3.45], [3.79, 8.98, 1.7], [9.26, 7.7, 6.74], [1.82, 4.64, 0.48], [0.7, 2.1, 8.52], [8.42, 3.88, 1.97], [1.82, 0.05, 2.77], [6.06, 1.62, 8.92], [2.37, 6.63, 6.37], [5.95, 4.53, 2.39], [1.12, 2.18, 0.78], [0.53, 3.25, 2.97], [0.59, 7.26, 8.74], [1.82, 8.96, 6.86], [9.83, 6.31, 1.14], [1.8, 4.0, 5.77], [9.89, 0.07, 5.07], [5.15, 7.79, 6.15], [7.2, 9.57, 7.71], [7.59, 7.88, 4.26], [5.66, 9.85, 3.38], [0.04, 2.53, 5.87], [9.17, 5.76, 3.82], [9.7, 8.62, 2.24], [5.05, 0.01, 6.89], [7.02, 5.46, 0.14], [0.38, 8.21, 4.44], [4.22, 6.25, 0.85], [6.38, 2.1, 1.1], [3.21, 8.92, 4.56], [3.97, 8.68, 8.36], [9.58, 0.77, 2.25], [2.97, 0.46, 10.08], [8.63, 8.48, 9.91], [5.77, 4.59, 8.29], [1.63, 7.32, 1.91], [2.25, 1.08, 6.48], [2.46, 7.96, 10.05], [8.77, 5.56, 8.93], [6.49, 7.51, 1.64], [4.36, 3.62, 10.34], [5.81, 2.73, 6.63], [9.67, 5.24, 6.09], [1.23, 5.49, 3.57], [6.35, 7.49, 8.94], [9.66, 3.59, 0.01], [4.39, 5.16, 5.85], [5.69, 9.66, 10.13], [3.87, 1.28, 2.04], [7.5, 9.74, 1.42], [7.16, 5.98, 6.89], [6.98, 4.97, 4.73], [3.23, 5.87, 8.59], [3.21, 3.19, 7.85], [0.95, 4.57, 8.24], [9.94, 9.91, 7.75], [8.74, 0.88, 10.05], [7.24, 0.83, 5.32], [8.67, 2.99, 4.37], [3.38, 3.86, 2.59], [0.52, 9.58, 0.26]], "Ti": [[10.37, 4.07, 4.75], [6.66, 1.03, 7.12], [2.4, 7.66, 8.1], [3.81, 9.33, 10.19], [0.19, 9.84, 3.41], [4.81, 2.96, 2.1], [3.83, 7.23, 5.12], [0.04, 6.86, 3.02], [10.11, 5.83, 7.79], [9.76, 2.56, 1.71], [0.64, 7.81, 0.3], [6.83, 0.83, 0.12], [6.04, 4.54, 6.26], [8.15, 6.49, 5.27], [2.88, 4.92, 6.9], [4.87, 3.04, 8.66], [3.34, 10.21, 6.09]]}}, "density": {"method": "The volume that VASP's r²SCAN+rVV10 gave after the learned potential's quench.", "known_error": "It was 4% from the measured density (root mean square) in 45 oxide glasses and dense films.", "g_per_cm3": 3.53}, "thermal_conductivity": {"method": "Calculated by the harmonic theory of Allen and Feldman, in r²SCAN+rVV10 without spin, by our plane-wave PAW DFT code. That relaxed the cell's atoms again at its volume, to 0.003 eV/Å, and found its force constants by perturbation theory, at 500 eV and Γ. They were interpolated to 4×4×4 wavevectors, with the long-ranged forces of the Born charges. A mode's diffusivity sums its couplings to the others by the heat flux, and we gave that sum's delta function a Gaussian's standard deviation of 1.4 meV, which is four spacings of the lower half of the modes. The modes have Bose–Einstein statistics, and the structure is frozen at every temperature. Anharmonicity, the long free paths of sound waves, any electrons' heat and a film's interfaces are left out.", "known_error": "It usually reads low, and it failed its check on films. For about 55 bulk oxide glasses at room temperature, it gave a median 0.8 of the measured value, and 0.65 to 1.1 for eight in ten. About a quarter of those were measured as diffusivities, which we multiplied by our own heat capacities. For 19 oxide and nitride films the median was 0.8 too, but that range was 0.5 to 1.6, and it predicted the changes between one laboratory's films no better than assuming none. In–Zn and In–Ga–Zn oxides read 0.45 to 0.75, and no oxide of Hf or Zr could be checked. Other temperatures are nearly unchecked, and the cold values can be much lower still, as Si₃N₄'s was at 100 K.", "at_300_k_w_per_m_k": 1.31, "along_x_y_and_z_at_300_k_w_per_m_k": [1.28, 1.24, 1.4], "by_temperature_w_per_m_k": {"100 K": 0.531, "150 K": 0.817, "200 K": 1.03, "250 K": 1.19, "300 K": 1.31, "400 K": 1.46, "500 K": 1.54, "600 K": 1.59}}, "dielectric_response": {"method": "Perturbation theory in r²SCAN+rVV10 by our DFT code, on a shifted 2×2×2 mesh, with the ions' part from the harmonic modes at Γ. One soft mode can dominate that part in a cell.", "known_error": "These weren't themselves checked against measurements. In 356 oxide cells both constants were a median 2% above those of a method in VASP, whose static constant erred by about 25% against measured oxides. That one was 1.6 to 1.8 times too high for five of nine films with much La or Zr, and only 0.4 to 0.6 of the four highest measured constants, those of Nb₂O₅, SrTa₂O₆, LaLuO₃ and a bismuth borate.", "electronic_dielectric_constant": 4.01, "static_dielectric_constant": 14.5, "mean_born_charges_e": {"Al": 3.11, "O": -2.18, "Ti": 4.55}}, "run_times": ["r²SCAN+rVV10 relaxation, perturbation theory with a field and Allen–Feldman sums in our DFT code (101 atoms): 526 s on 16 vCPUs (AMD EPYC)."]}